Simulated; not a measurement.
{"formula": "HoAs", "space_group": "Fm-3m", "property": "Seebeck coefficient against doping and temperature", "of": {"carriers": "holes"}, "method": {"name": "Boltzmann equation at a constant relaxation time, on r²SCAN's bands with spin–orbit coupling", "program": "VASP 6.6.1 and BoltzTraP2 26.3.1", "known_error": "In our tests on six undoped semimetals at 300 K, it had the wrong sign in four, and missed the measured coefficients by 9 to 177 μV/K. In later tests with our DFT code on ScAs and WSi₂, whose bands overlap by over 1 eV, it had the right signs, and missed their small coefficients by up to 7 μV/K. Our only test on a doped crystal whose bands overlap by over 0.1 eV in r²SCAN was Cu₃SbSe₄, which is really a semiconductor, and there it missed measured coefficients by up to 340 μV/K."}, "notes": ["The bands are VASP's, with its own PAW files, since our DFT code can't give spin–orbit coupling with the PAW files that we made to hold 4f in the core. So their gap without the coupling can differ from the ground state's.", "Each mass is that of one parabolic band with as many holes and the same conductivity or Seebeck coefficient. Those are of the holes alone, and count the undoped crystal's own among them.", "While one sign of carrier conducts, the coefficient depends on how the relaxation time changes with energy, and not on its length. The second set of values has scattering in proportion to the density of states, which in doped crystals missed measurements by more, nearly always falling short, and sometimes had the wrong sign. Among undoped semimetals it had the measured sign in CoSi, NbP, NbAs, TaAs and ScAs, but on r²SCAN's bands not in Fe₂VAl.", "Doping only moves the Fermi level in the static crystal's bands, which is crude at 10²¹ per cm³. Phonon drag and polarons are left out, and whether the crystal can be so doped or so heated isn't calculated.", "The remaining notes are on the crystal's structure and ground state.", "Ho is calculated as trivalent, with its 4f electrons held in the core, so their moment and levels are left out. Its PAW file is pslibrary's, regenerated with an added f projector that was set by agreement with VASP."], "caution": "Some of these results are doubtful; see the notes after them.", "values": {"net_doping_per_cm3": [1e+18, 1e+19, 1e+20, 1e+21], "seebeck_coefficient_microvolt_per_K": {"300 K": [-7, -7, -6, 11], "600 K": [-14, -14, -11, 20], "900 K": [-19, -18, -15, 28]}, "seebeck_coefficient_with_scattering_by_density_of_states_microvolt_per_K": {"300 K": [-6, -6, -5, 5], "600 K": [-11, -11, -10, 4], "900 K": [-14, -14, -13, 2]}, "conductivity_over_relaxation_time_1e18_per_ohm_m_s": {"300 K": [80, 80, 78, 82], "600 K": [82, 81, 80, 85], "900 K": [85, 84, 83, 88]}, "undoped_seebeck_coefficient_microvolt_per_K": {"300 K": -7, "600 K": -14, "900 K": -19}, "undoped_seebeck_coefficient_with_scattering_by_density_of_states_microvolt_per_K": {"300 K": -6, "600 K": -11, "900 K": -14}, "undoped_conductivity_over_relaxation_time_1e18_per_ohm_m_s": {"300 K": 80, "600 K": 82, "900 K": 85}, "undoped_carriers_of_each_sign_per_cm3": {"300 K": 3.3e+20, "600 K": 3.5e+20, "900 K": 3.7e+20}, "fermi_level_below_the_valence_band_top_eV": {"300 K": [0.52, 0.52, 0.55, 0.81], "600 K": [0.52, 0.52, 0.55, 0.81], "900 K": [0.52, 0.52, 0.55, 0.8]}, "conductivity_mass_in_electron_masses": {"300 K": [0.28, 0.28, 0.29, 0.36], "600 K": [0.29, 0.29, 0.3, 0.37], "900 K": [0.3, 0.3, 0.31, 0.37]}, "seebeck_mass_in_electron_masses": {"300 K": [0.41, 0.41, 0.43, 0.6], "600 K": [0.41, 0.42, 0.44, 0.6], "900 K": [0.43, 0.44, 0.45, 0.62]}, "highest_power_factor_over_relaxation_time_1e10_W_per_m_K2_s": {"300 K": 0.92, "600 K": 3.4, "900 K": 6.8}, "doping_at_that_power_factor_per_cm3": {"300 K": 1e+21, "600 K": 1e+21, "900 K": 1e+21}, "seebeck_coefficient_at_that_power_factor_microvolt_per_K": {"300 K": 11, "600 K": 20, "900 K": 28}, "overlap_of_these_bands_eV": 0.86}, "structure": {"cell": {"a": 5.774}, "sites": [["Ho", "4a", 0, 0, 0], ["As", "4b", 0.5, 0.5, 0.5]], "relaxed_in": "r²SCAN", "starting_structure": "a measured one from the Crystallography Open Database"}, "ground_state": {"method": "r²SCAN", "program": "our DFT code", "energy_above_hull_meV_per_atom": 0, "magnetic_order_without_4f_moments": "none"}, "notes_on_the_results": {"notes": ["The undoped crystal's own electrons and holes change the coefficient by 10 μV/K or more up to 10²⁰ per cm³ at 300 K, up to 10²¹ at 600 K and up to 10²¹ at 900 K, and the second set's often at heavier doping and lower temperature too. Those values, of which some even have their sign reversed, hang on the overlap, and on giving electrons and holes the same relaxation time. r²SCAN can close a real gap. In our DFT code and without spin–orbit coupling, HSE06 gives these bands no gap.", "The bands have an overlap of 0.86 eV, against an overlap of 0.71 eV without spin–orbit coupling. A narrow gap or an overlap can change much with the method, and these results with it. The 4f electrons of Ho are held in the core. That leaves out their moments, which would scatter the carriers, and their levels, which may lie in the gap and trap them.", "Within 0.3 eV of their top, the valence bands have maxima at Γ (one valley, shared by 2 bands).", "BoltzTraP2 interpolated the bands from 525 k-points that symmetry leaves distinct, and misses further points in and around the overlap by about 1 meV.", "If the real crystal has a gap, even HSE06 may leave it too narrow or closed, since the structure was relaxed without one, which can move the bonds that set it.", "The undoped values hang on the overlap, and the coefficient above all on the assumption that electrons and holes have the same relaxation time.", "The highest power factor is sought among the dopings of 10¹⁷ to 10²¹ per cm³ that give the coefficient the carriers' own sign, and leave the Fermi level within 0.5 eV of the overlap. At 300, 600 and 900 K it is still rising at one of those limits. At 300, 600 and 900 K its coefficient is under 100 μV/K in size, so the carriers' own conduction of heat would leave a poor thermoelectric."]}, "run_times": {"this_property": ["VASP, r²SCAN single point, 2 runs (2 atoms): 12 s (5×5×5 k-mesh, light settings) and 36 s (13×13×13 k-mesh) on 4 vCPUs (AMD EPYC).", "VASP, r²SCAN single point with band energies (2 atoms, 1,024 k-points, bands at 96 k-points): 40 s on 4 vCPUs (AMD EPYC).", "VASP, r²SCAN+SOC single point with band energies, 4 runs (2 atoms, 1,024 k-points): from 3.2 min (bands at 35 k-points) to 9.0 min (bands at 191 k-points) on 4 vCPUs (AMD EPYC), summing to 25 min.", "BoltzTraP2, band interpolation and Boltzmann transport (2 atoms, 5 bands, 525 irreducible k-points): 39 s on 4 vCPUs (AMD EPYC).", "BoltzTraP2, band interpolation and search for valleys (2 atoms, 5 bands, 525 irreducible k-points): 44 s on 4 vCPUs (AMD EPYC).", "Together these used 1.9 vCPU-hours."]}}